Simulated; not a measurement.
{"step": "CH3C(CH3)NC(CH3)(O)O* → CH3C(CH3)N* + CH3C(O)O*", "face": "Cu(111)", "about": "Part of a network of reactions for the thermal atomic layer deposition of Cu on itself. The slab was cut from the crystal at rev-vdW-DF2's lattice (a = 3.608 Å), and is 6.2 Å thick, with its lowest 50% of atoms held. In rev-vdW-DF2's tests of this slab with Cl, CO and an adatom, a finer k-mesh than the energies' moved an energy of adsorption by up to 0.02 eV (1.4%), a wider cell (where the site was the same) by 0.03 eV (2.2%), and more held layers by 0.04 eV (3.0%), where the percentages are of those energies' mean size.", "method": "Plane-wave PAW DFT in our DFT code. rev-vdW-DF2 made the structures and vibrations, from starts that learned potentials proposed, and r²SCAN+rVV10, optB88-vdW and RPBE are single points on those structures. optB88-vdW is close kin to rev-vdW-DF2, so their agreement shows little, and RPBE has no dispersion, so it binds large fragments too weakly. A star marks what is adsorbed. Each fragment is alone in its cell on a clean face, where a film that grows is crowded and rough. Energies are electronic, with no zero-point energy unless they say so. The slab is Cu64, with its lowest 32 atoms held, in a cell of 0.90 nm² by 25 Å, with a dipole correction. Its k-mesh is 2×2 shifted for structures and 4×4 shifted for energies, which are extrapolated from a Gaussian smearing of 0.2 eV. Each energy had a search for lower electronic states. rev-vdW-DF2's also tested for a magnet, and the other methods have spin only where it found one. Wavenumbers are with the slab held still, so by the reduced mass the stretch of a bond to one of its atoms is too low, by up to about half where that atom is much the lighter. Reactants and products are each at their lowest found, and apart, from runs that aren't among those timed here. Atoms count as bonded within 1.22 times the sum of their covalent radii plus 0.1 Å, and hollows of different stacking aren't told apart.", "search": "The learned potential PET-MAD began 18 scans and 40 guesses with the bonds half made, and refined the lowest, which it also tried at 24 other places. Another learned potential climbed from 32 copies of the lowest tops. DFT tried 4 of the lowest paths, and a lower one may exist. Moves between sites and conformers are taken to be faster than the step. One calculator jumped between all these structures, which is the likely cause of any warning on its trajectory's energy.", "known_errors": ["Against 15 barriers of small molecules on Ru, Rh, Ir and NiAl, derived from measurements (three are those of functionals that match molecular beams, one of them RPBE), the mean absolute error was 0.41 eV (46% of the mean size) in rev-vdW-DF2, 0.50 (55%) in r²SCAN+rVV10, 0.35 (39%) in optB88-vdW and 0.16 (18%) in RPBE. On average rev-vdW-DF2 put the 7 from the gas 0.56 eV (77%) too low, the 5 splittings on the surface 0.29 eV (31%) too low and the 3 recombinations 0.28 eV (22%) too high. In rev-vdW-DF2, 29 differences between them of over 0.2 eV (0.87 on average) were 58% off, and 86% had the right sign. So rev-vdW-DF2 missed our pass mark (0.2 eV and 25%, with differences under 50% off and 85% right in sign). RPBE met it. Trends between faces are barely tested. No measured case had a halogen, a precursor or a large ligand, or was on Mo or a silicide.", "A random 162 steps were searched again on PET-MAD alone, about three times as hard and from another seed. In rev-vdW-DF2 its top was over 0.1 eV lower (about 14% of a typical barrier) in 24, and that much higher in 11. Only 10 of the lower ones were converged saddles that lead to the products, and those were at most 0.5 eV lower.", "As a test of the program alone, VASP made r²SCAN+rVV10 single points on the same structures for 1099 steps of smaller fragments without spin. Its barriers differed from our DFT code's by a mean 0.004 eV (0.6% of their mean size), and by at most 0.03."], "outcome": "The top is a saddle that was converged on DFT's forces, with a negative curvature along its mode. DFT relaxations from its two sides gave the structures before and after it. Those could stop at 0.05 eV/Å, so either may be a shelf and no true minimum.", "top_above_the_reactants_eV": {"rev-vdW-DF2": 0.24, "r²SCAN+rVV10": 0.26, "optB88-vdW": 0.23, "RPBE": 0.23, "range": "0.03 eV, 12% of their mean size (0.03 eV without RPBE)"}, "reaction_energy_eV": {"rev-vdW-DF2": -1.28, "r²SCAN+rVV10": -1.34, "optB88-vdW": -1.25, "RPBE": -1.61, "range": "0.36 eV, 26% of their mean size (0.09 eV without RPBE)", "signs": "agree"}, "rates": {"about": "By transition-state theory, at kT/h over the highest in free energy of the top and the two sides, with no tunnelling, diffusion or count of equivalent paths. Where two fragments meet, a constant is per site, and is to be multiplied by both coverages. The adsorbate's atoms vibrate harmonically on a rigid slab, with imaginary modes and those under 50 cm⁻¹ raised to that, which understates the entropy of what is loosely bound.", "°C": [200, 300, 400], "forward": {"rev-vdW-DF2_zero_point_change_to_the_top_eV": -0.04, "rev-vdW-DF2_prefactor_over_the_top_at_300_°C_per_s": "3.3e+12", "log10_rate_constant_per_s": {"rev-vdW-DF2": [10.3, 10.7, 11.0], "r²SCAN+rVV10": [10.1, 10.6, 10.9], "optB88-vdW": [10.4, 10.8, 11.1], "RPBE": [10.5, 10.9, 11.1], "range": [0.4, 0.3, 0.2], "range_without_RPBE": [0.3, 0.2, 0.2]}}, "backward": {"rev-vdW-DF2_zero_point_change_to_the_top_eV": 0.01, "rev-vdW-DF2_prefactor_over_the_top_at_300_°C_per_s": "2.6e+10", "log10_rate_constant_per_s": {"rev-vdW-DF2": [-5.8, -3.0, -1.1], "r²SCAN+rVV10": [-6.7, -3.8, -1.7], "optB88-vdW": [-5.4, -2.7, -0.8], "RPBE": [-9.1, -5.8, -3.4], "range": [3.7, 3.1, 2.6], "range_without_RPBE": [1.3, 1.1, 0.9]}}}, "in_rev-vdW-DF2": {"apart": {"CH3C(CH3)NC(CH3)(O)O*": "O to 2 Cu (×2)", "CH3C(CH3)N*": "N to 3 Cu", "CH3C(O)O*": "O to 1 Cu (×2)"}, "along_the_path": {"before": {"eV_against_the_top_on_the_structures_mesh": -0.18, "parting_N10–C11_Å": 1.55, "bonded": "N to 1 Cu; O to 2 Cu; O to 1 Cu"}, "top": {"eV_against_the_top_on_the_structures_mesh": 0.0, "parting_N10–C11_Å": 1.94, "bonded": "N to 1 Cu; O to 2 Cu; O to 1 Cu"}, "after": {"eV_against_the_top_on_the_structures_mesh": -1.68, "parting_N10–C11_Å": 3.54, "bonded": "N to 3 Cu; O to 1 Cu (×2)"}}, "at_the_top": {"bonds_to_the_slab_Å": {"N10–Cu(s)": [2.0], "O16–Cu(s)": [2.02, 2.08], "O17–Cu(s)": [1.92]}, "own_bonds_Å": {"C1–C5": 1.51, "C5–C6": 1.51, "C5–N10": 1.28, "C11–C12": 1.52, "C11–O16": 1.36, "C11–O17": 1.3}, "bader_charge_e": -1.09, "bader_charges_e": {"C1": -0.01, "C5": 0.65, "C6": 0.01, "N10": -1.08, "C11": 1.38, "C12": 0.04, "O16": -1.11, "O17": -1.13}, "work_function_eV": {"clean": 5.02, "with_it": 4.16}, "d_band_centre_of_the_bonded_atoms_when_clean_eV": -2.44, "largest_move_of_a_slab_atom_Å": 0.26, "wavenumbers_cm-1": "272i 39 71 79 99 130 163 171 180 209 214 245 304 316 373 419 479 492 537 608 631 798 834 893 913 970 1002 1041 1053 1137 1178 1282 1323 1339 1341 1395 1407 1416 1424 1432 1455 1575 2895 2945 2958 2959 2985 2997 3025 3058 3086", "structure_Å": "C1 0.00 0.00 2.97; H2 0.09 0.34 4.02; H3 -1.00 0.31 2.62; H4 0.77 0.51 2.37; C5 0.15 -1.50 2.91; C6 -0.75 -2.23 3.89; H7 -0.93 -3.26 3.58; H8 -0.33 -2.22 4.91; H9 -1.71 -1.70 3.94; N10 0.93 -2.10 2.08; C11 1.62 -3.88 2.35; C12 1.62 -4.16 3.85; H13 2.01 -3.30 4.40; H14 2.31 -5.00 4.00; H15 0.64 -4.44 4.22; O16 0.74 -4.64 1.64; O17 2.82 -3.71 1.88; Cu(s) 1.42 -1.43 0.26; Cu(s) 1.41 -5.87 0.10; Cu(s) 0.06 -3.66 0.02; Cu(s) 2.84 -3.63 -0.04"}}, "run_times": ["a search for a fragment's poses with the learned potential PET-MAD (81 atoms): 964 s on 16 vCPUs (AMD EPYC).", "a search for a step's saddles with the learned potential PET-MAD (81 atoms): 1,059 s on 16 vCPUs (AMD EPYC).", "rev-vdW-DF2 search for a saddle and its ends in our DFT code, with the learned potential PET-MAD choosing the steps, 2 runs (81 atoms): 781 to 2,467 s each on 16 vCPUs (Intel Xeon).", "rev-vdW-DF2 relaxation of a slab in our DFT code (64 atoms): 33 s on 16 vCPUs (AMD EPYC).", "rev-vdW-DF2 single point on a slab in our DFT code, with a search for lower electronic states, 3 runs (64 to 81 atoms): 22 to 469 s each on 16 vCPUs (AMD EPYC).", "r²SCAN+rVV10 single point on a slab in our DFT code, with a search for lower electronic states, 2 runs (64 to 81 atoms): 210 to 492 s each on 16 vCPUs (AMD EPYC, Intel Xeon).", "optB88-vdW single point on a slab in our DFT code, with a search for lower electronic states, 2 runs (64 to 81 atoms): 66 to 73 s each on 16 vCPUs (AMD EPYC, Intel Xeon).", "RPBE single point on a slab in our DFT code, with a search for lower electronic states, 2 runs (64 to 81 atoms): 50 to 113 s each on 16 vCPUs (AMD EPYC, Intel Xeon).", "searches for saddles and their ends with a learned potential, and not DFT (81 atoms): 20 s on one shared H100.", "rev-vdW-DF2 force constants of an adsorbate by finite differences in our DFT code, 3 runs (81 atoms): 867 to 1,692 s each on 16 vCPUs (AMD EPYC, Intel Xeon)."]}